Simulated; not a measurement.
{"formula": "C4H6CuN8", "space_group": "P2_1/c", "property": "orbital make-up of the electronic states", "method": {"name": "r²SCAN+rVV10, with Löwdin's projections of the states", "program": "our DFT code", "known_error": "In our tests on 61 crystals, our DFT code and VASP agreed within 0.05 eV on a centre and 1 point on a share nine times in ten, but another choice of orbitals often changes a share by 10 to 60% of itself, and typically moves a centre by 0.1 eV, or by 0.3 for an early metal's d and 0.7 for a metal's p."}, "notes": ["Our DFT code projects the states on free atoms' orbitals, made orthogonal by Löwdin's method, and our own script averages over energy, so counts and shares are approximate.", "A shell's centre is the mean energy of the middle 80% of its filled states, over all its element's atoms, and its marks are the means around their 10% and 90% points. Its count includes its share of the bonds, so a formally empty shell has one too.", "Energies are from the valence-band top, and states are counted down to −12 eV. A shell may have gaps between its marks, so its centre is a mean and needn't be a level. Weight in a distant band can pull a mark far out, and the centre too.", "The shares of the highest filled and the lowest empty state are means over any states that are degenerate with them. Those within 0.3 eV can differ, since a flatter band nearby can outweigh that state.", "The rest of the states lies in shells that aren't named, such as most elements' outer s, or in no orbital, as between the atoms. Most metals' empty p shells aren't projected on, so their neighbours' counts and shares take in part of that weight.", "The remaining notes are on the crystal's structure and ground state.", "Without a U, the gap in r²SCAN+rVV10 of a compound with moments on an open d shell can be several times too narrow.", "r²SCAN+rVV10 can choose the wrong magnetic order, or give one to a crystal that really has none."], "caution": "Some of these results are doubtful; see the notes after them.", "values": {"filled_shells": {"Cu 3d": {"electrons_per_atom": 9.3, "centre_eV": -2.1, "lower_mark_eV": -4.8, "upper_mark_eV": -0.6}, "C 2p": {"electrons_per_atom": 2.1, "centre_eV": -5.12, "lower_mark_eV": -10.6, "upper_mark_eV": -2.6}, "N 2p": {"electrons_per_atom": 3.9, "centre_eV": -4.46, "lower_mark_eV": -8.5, "upper_mark_eV": -0.9}, "H 1s": {"electrons_per_atom": 0.4, "centre_eV": -7.0, "lower_mark_eV": -7.4, "upper_mark_eV": -5.0}}, "shares_within_0.3_eV_of_the_valence_band_top_percent": {"N 2p": 48, "Cu 3d": 40, "C 2p": 2, "the rest": 10}, "shares_within_0.3_eV_of_the_conduction_band_bottom_percent": {"Cu 3d": 58, "N 2p": 26, "C 2p": 3, "the rest": 13}, "shares_of_the_highest_filled_state_percent": {"N 2p": 57, "Cu 3d": 29, "C 2p": 2, "H 1s": 1, "the rest": 11}, "shares_of_the_lowest_empty_state_percent": {"Cu 3d": 58, "N 2p": 24, "C 2p": 4, "H 1s": 1, "the rest": 13}, "other_spins_edge_below_the_valence_band_top_eV": 0.19, "other_spins_edge_above_the_conduction_band_bottom_eV": 2.76, "top_and_bottom_have_opposite_spins": true}, "structure": {"cell": {"a": 6.709, "b": 9.668, "c": 6.736, "beta": 110.38}, "sites": [["Cu", "2a", 0, 0, 0], ["C", "4e", 0.1375, 0.2133, 0.4071], ["C", "4e", 0.2612, 0.505, 0.0179], ["N", "4e", 0.1141, 0.1667, 0.9052], ["N", "4e", 0.1482, 0.0826, 0.3792], ["N", "4e", 0.2788, 0.5922, 0.5501], ["N", "4e", 0.3565, 0.5941, 0.1282], ["H", "4e", 0.2956, 0.6905, 0.6088], ["H", "4e", 0.3075, 0.5959, 0.4107], ["H", "4e", 0.3938, 0.5317, 0.6522]], "relaxed_in": "r²SCAN+rVV10", "starting_structure": "a measured one from the Crystallography Open Database"}, "ground_state": {"method": "r²SCAN+rVV10", "program": "our DFT code", "energy_above_hull_meV_per_atom": 222, "magnetic_order": "ferromagnetic", "kind_of_order_is_decided_in_this_method": false}, "notes_on_the_results": {"notes": ["What a shell has below the lowest energy that is counted, as in the 2s bands of N, O and F, is left out, so its count can be short. That limit may run through a band here, so the marks and centres of C 2p may depend on it.", "The remaining notes are on the crystal's structure and ground state.", "Its volume ends 10% smaller and its cell's c ends 7% shorter than in the measured structure from which it began. The calculation leaves out thermal and zero-point expansion.", "The magnetic order is undecided, since the lowest states are too close to rank with confidence.", "The gap depends on the order: in r²SCAN+rVV10 and on the same k-points, another state, with opposed spins and no net moment, has a gap that is 0.08 eV wider."]}, "run_times": {"this_property": ["Our DFT code, r²SCAN+rVV10 single point with density of states (38 atoms, 48 k-points, 486-point k-mesh for the density of states, spin-polarised): 2.0 min on 16 vCPUs (AMD EPYC)."]}}